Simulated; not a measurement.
{"formula": "TaRuP", "space_group": "Pnma", "property": "plasma frequency and Fermi velocity", "method": {"name": "r²SCAN", "program": "The DFT code and BoltzTraP2 26.3.1", "known_error": "In our tests on 28 metals, its plasma frequencies missed the measured ones by 13% in the median and were mostly too high, most of all in the magnets Fe and FeSn, at 1.7 and 2.6 times the measured."}, "notes": ["BoltzTraP2 interpolated the bands from 525 irreducible k-points. The sums over the Fermi surface are at 300 K, without spin–orbit coupling. The plasma frequency is Drude's, unscreened. All electrons are taken to have one mean free path λ, which isn't calculated. Correlations that make electrons heavier are left out."], "structure": {"cell": {"a": 6.301, "b": 3.711, "c": 7.162}, "sites": [["Ta", "4c", 0.0244, 0.25, 0.1718], ["Ru", "4c", 0.1451, 0.25, 0.5636], ["P", "4c", 0.2678, 0.25, 0.8753]], "relaxed_in": "r²SCAN", "starting_structure": "a calculated one from the Materials Project"}, "values": {"plasma_frequency_eV": 2.05, "rms_fermi_velocity_1e5_m_per_s": 3.39, "resistivity_times_mean_free_path_1e-16_ohm_m2": 40.8, "lowest_plasma_frequency_eV": 1.58, "highest_plasma_frequency_eV": 2.26, "resistivity_times_mean_free_path_along_best_axis_1e-16_ohm_m2": 32.2, "resistivity_times_mean_free_path_along_worst_axis_1e-16_ohm_m2": 66.5}, "ground_state": {"method": "r²SCAN", "program": "dft", "energy_above_hull_meV_per_atom": 0, "magnetic_order": "none"}, "notes_on_the_results": {"notes": ["The plasma frequency is 2.26 eV along a, 2.24 along b and 1.58 along c, with a root mean square of 2.05.", "The resistivity times λ is 32.2 × 10⁻¹⁶ Ω m² along b, 36.4 along a and 66.5 along c, with a harmonic mean of 40.8."]}, "run_times": {"this_property": ["r²SCAN single point with band energies, 5 runs (12 atoms, 270 k-points): from 7 s (bands at 216 k-points) to 28 s (bands at 525 k-points) on 16 vCPUs, summing to 77 s.", "BoltzTraP2, band interpolation and Boltzmann transport, 3 runs (12 atoms, 6 bands): from 2 s (90 irreducible k-points) to 3 s (525 irreducible k-points) on 4 vCPUs (Intel Xeon), summing to 8 s.", "Together these used 21 vCPU-minutes."]}}